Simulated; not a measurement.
{"formula": "SrRu2Sn2B", "space_group": "P4/mmm", "property": "Mössbauer parameters", "of": {"nucleus": "119Sn"}, "method": {"name": "r²SCAN", "program": "dft", "known_error": "In our tests its isomer shifts missed 27 measured ones by 0.12 mm/s on average, and its splittings were typically a quarter off, and too large for tin(II)."}, "notes": ["The parameters are for atoms at rest. Velocities are for the γ ray of 23.87 keV. The splitting has the sign of eQVzz, for the excited level's tabulated quadrupole moment Q of −132 mb (Stone, IAEA, INDC(NDS)-0833, 2021).", "The isomer shift is against CaSnO₃ or SnO₂, from the density at the nucleus by a straight line that is fitted to the measured shifts of 27 sites. How well it ranks similar crystals hasn't been tested.", "Spin–orbit coupling is left out, which can move the gradients at and beside Sn. In our tests it moved some heavy elements' by next to nothing, and Bi's in Bi₂Se₃ by over half."], "values": {"sites": {"Sn": {"isomer_shift_mm_per_s": 1.76, "quadrupole_splitting_mm_per_s": -0.44, "Vzz_1e21_V_per_m2": 5.3, "asymmetry": 0, "Vzz_axis": "along c (towards a neighbouring Sn)"}}}, "structure": {"cell": {"a": 4.276, "c": 6.271}, "sites": [["Sr", "1a", 0, 0, 0], ["Ru", "2e", 0, 0.5, 0.5], ["Sn", "2h", 0.5, 0.5, 0.2381], ["B", "1b", 0, 0, 0.5]], "relaxed_in": "r²SCAN", "starting_structure": "a calculated one from the Alexandria database"}, "ground_state": {"method": "r²SCAN", "program": "dft", "energy_above_hull_meV_per_atom": 34, "magnetic_order": "none"}, "notes_on_the_results": {"notes": ["By Löwdin's projections, Sn's valence shell holds 1.26 s and 2.66 p electrons, of which the p orbital along the axis of Vzz holds 0.82 electrons, and the two across it 0.92 each on average. These counts move charge from anions to cations, so they compare only between sites with like neighbours, and to about 0.03 electron. In our tests an imbalance of under 0.2 electron followed the gradient poorly. In a few test crystals an s electron was worth about +3.6 mm/s of shift, and a p electron −0.4."]}, "run_times": {"this_property": ["r²SCAN single point with electric field gradients (6 atoms, 3,528 k-points): 10 s on 16 vCPUs (AMD EPYC).", "r²SCAN single point with electric field gradients (6 atoms, 1,620 k-points): 18 s on 4 vCPUs (AMD EPYC).", "r²SCAN single point (6 atoms, 768 k-points): 14 s on 4 vCPUs (AMD EPYC).", "Together these used 4.8 vCPU-minutes."]}}